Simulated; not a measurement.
{"step": "N2O* → NO* + N*", "covered_by": "PF3*, 3 in the cell, or 2.9 a nm²", "face": "Ru(0001)", "about": "Part of a network of reactions for the thermal atomic layer deposition of Ru on itself. The slab was cut from the crystal at rev-vdW-DF2's lattice (a = 2.711, c = 4.276 Å), and is 6.4 Å thick, with its lowest 50% of atoms held. In rev-vdW-DF2's tests of this slab with Cl, CO and an adatom, a finer k-mesh than the energies' moved an energy of adsorption by up to 0.01 eV (0.5%), a wider cell (where the site was the same) by 0.01 eV (0.6%), and more held layers by 0.07 eV (3.3%), where the percentages are of those energies' mean size.", "method": "Plane-wave PAW DFT in our DFT code. rev-vdW-DF2 made the structures and vibrations, from starts that learned potentials proposed, and r²SCAN+rVV10, optB88-vdW and RPBE are single points on those structures. optB88-vdW is close kin to rev-vdW-DF2, so their agreement shows little. RPBE has no dispersion, so it binds large fragments too weakly, to the slab and to each other. A star marks what is adsorbed. Energies are electronic, with no zero-point energy unless they say so. PET-MAD ran with D3 dispersion. The slab is Ru64, with its lowest 32 atoms held, in a cell of 1.02 nm² by 22.5 Å, with a dipole correction. Its k-mesh is 2×2 shifted for structures and 3×3 shifted for energies, which are extrapolated from a Gaussian smearing of 0.2 eV. Each energy had a search for lower electronic states. rev-vdW-DF2's also tested for a magnet, and the other methods have spin only where it found one. In a bond or a structure the slab's atoms are marked (s) and the layer's (l), and z is from the slab's highest atom under the layer alone. Atoms count as bonded within 1.22 times the sum of their covalent radii plus 0.1 Å, and hollows of different stacking aren't told apart. Wavenumbers are with the slab held still, so by the reduced mass the stretch of a bond to one of its atoms is too low, by up to about half where that atom is much the lighter. The layer is held still too, so the stretch of a heavy atom's bond to one of its light atoms can be several times too low. The layer's copies are spectators, and whatever the equation names is added to them. Every structure has that same count, which stay whole on the slab but are arranged anew, and its energy is taken against the layer alone, as its own search arranged it, which needn't be the lowest way. What is added can squeeze the spectators into the rest of a small cell, which can cost more than on a wide face at this coverage. Only a metal atom that is added, bare or in a complex, may bond to spectators, and not if one of its ligands is their like. Any other bond to one counts as another species, and so as another step. Whether such a layer would form, or last at a process's temperature, isn't tested here. Each reactant and product is at its lowest found, in a cell of its own with the whole layer. But N2O* was sought by landing the free molecule, so a lower form may lie behind a barrier. A path may pass through such a form, and the values still count from the given one.", "the_layer_alone_in_rev-vdW-DF2": {"copies_by_their_bonds": {"P to 1 Ru": 3}}, "search": "The learned potential PET-MAD began 18 scans and 40 guesses with the bonds half made, tried tops in 64 further arrangements of the spectators, and refined the lowest. DFT tried 3 of its lowest paths, and a lower one may exist. Moves between sites, of the spectators too, are taken to be faster than the step.", "known_errors": ["Against 15 barriers of small molecules on Ru, Rh, Ir and NiAl, derived from measurements (three are those of functionals that match molecular beams, one of them RPBE), the mean absolute error was 0.41 eV (46% of the mean size) in rev-vdW-DF2, 0.50 (55%) in r²SCAN+rVV10, 0.35 (39%) in optB88-vdW and 0.16 (18%) in RPBE. On average rev-vdW-DF2 put the 7 from the gas 0.56 eV (77%) too low, the 5 splittings on the surface 0.29 eV (31%) too low and the 3 recombinations 0.28 eV (22%) too high. In rev-vdW-DF2, 29 differences between them of over 0.2 eV (0.87 on average) were 58% off, and 86% had the right sign. So rev-vdW-DF2 missed our pass mark (0.2 eV and 25%, with differences under 50% off and 85% right in sign). RPBE met it. Trends between faces are barely tested. No measured case had a halogen, a precursor or a large ligand, or was on Mo or a silicide.", "That check is of clean faces. Among spectators only two values were checked, water's binding among O on Ru and CO's barrier to burning among O on Rh (with 0.44 of a layer, against the measured 0.5), and the mean absolute error was 0.18 eV (20% of the mean size) in rev-vdW-DF2, 0.33 (37%) in r²SCAN+rVV10, 0.18 (21%) in optB88-vdW and 0.27 (30%) in RPBE. These are too few for a pass.", "A lower arrangement may exist. A fragment that is no step's reactant has seldom had such a start.", "Of 161 random states and tops on covered faces, a search twice as long from another seed found one lower by over 0.1 eV for 29 (18%), by 1.12 eV at most, and only a higher one for 25. It found one for 1 of the 2 that had none.", "In 14 random cases with no spin in the narrower cells, VASP's r²SCAN+rVV10 gave the saddles' heights over their two ends within 0.008 eV of this program's on average (1.0% of their mean size), and 0.04 eV at worst."], "outcome": "The top is a saddle that was converged on DFT's forces, with a negative curvature along its mode. DFT relaxations from its two sides gave the structures before and after it. Those could stop at 0.05 eV/Å, so either may be a shelf and no true minimum.", "top_above_the_reactants_eV": {"covered": {"rev-vdW-DF2": 0.1, "r²SCAN+rVV10": 0.16, "optB88-vdW": 0.1, "RPBE": -0.02, "range": "0.18 eV, of values near zero (0.06 eV without RPBE)"}, "clean": {"rev-vdW-DF2": 0.07, "r²SCAN+rVV10": 0.1, "optB88-vdW": 0.07, "RPBE": 0.05}}, "top_above_the_free_molecule_eV": {"covered": {"rev-vdW-DF2": -1.08, "r²SCAN+rVV10": -1.27, "optB88-vdW": -1.07, "RPBE": 0.08, "range": "1.35 eV, 154% of their mean size (0.20 eV without RPBE)", "signs": "differ, but only by RPBE's"}, "clean": {"rev-vdW-DF2": -1.18, "r²SCAN+rVV10": -1.37, "optB88-vdW": -1.15, "RPBE": -0.15}}, "top_above_the_products_eV": {"covered": {"rev-vdW-DF2": 2.23, "r²SCAN+rVV10": 2.34, "optB88-vdW": 2.21, "RPBE": 2.25, "range": "0.13 eV, 6% of their mean size (0.13 eV without RPBE)"}, "clean": {"rev-vdW-DF2": 2.23, "r²SCAN+rVV10": 2.34, "optB88-vdW": 2.22, "RPBE": 2.25}}, "reaction_energy_eV": {"covered": {"rev-vdW-DF2": -2.13, "r²SCAN+rVV10": -2.18, "optB88-vdW": -2.11, "RPBE": -2.27, "range": "0.16 eV, 7% of their mean size (0.07 eV without RPBE)", "signs": "agree"}, "clean": {"rev-vdW-DF2": -2.16, "r²SCAN+rVV10": -2.24, "optB88-vdW": -2.15, "RPBE": -2.19}}, "rise_of_the_top_from_the_clean_face_eV": {"rev-vdW-DF2": 0.09, "r²SCAN+rVV10": 0.09, "optB88-vdW": 0.08, "RPBE": 0.23, "range": "0.15 eV, 122% of their mean size (0.01 eV without RPBE)", "signs": "agree"}, "entrance": "PET-MAD pressed the molecule through the layer onto the slab and lifted it off in several ways, and DFT relaxed only the highest point of the lowest one or two, with the height of its centre held and springs that keep its bonds from stretching far, which can raise it. A point whose layer then moved by over 0.8 Å is passed over, so the easiest way in may be lower. It lay 4.4 Å from the slab, and at -0.09 eV against the free molecule in rev-vdW-DF2. So no clear barrier over the gas was seen, but the potential may hide one further in.", "rates": {"about": "By transition-state theory, at kT/h over the highest in free energy of the top and the two sides, with no tunnelling, diffusion or count of equivalent paths. Where two fragments meet, a constant is per site, and is to be multiplied by both coverages. The adsorbate's atoms vibrate harmonically on a rigid slab, with imaginary modes and those under 50 cm⁻¹ raised to that, which understates the entropy of what is loosely bound. They leave out the layer's own vibrations and the entropy of its arrangements.", "°C": [200, 300, 400], "forward": {"rev-vdW-DF2_zero_point_change_to_the_top_eV": -0.03, "rev-vdW-DF2_prefactor_over_the_top_at_300_°C_per_s": "7.1e+12", "log10_rate_constant_per_s": {"rev-vdW-DF2": [12.0, 12.2, 12.3], "r²SCAN+rVV10": [11.4, 11.7, 11.9], "optB88-vdW": [12.1, 12.2, 12.3], "RPBE": [13.0, 13.1, 13.1], "range": [1.6, 1.4, 1.2], "range_without_RPBE": [0.7, 0.5, 0.4]}}, "backward": {"rev-vdW-DF2_zero_point_change_to_the_top_eV": -0.04, "rev-vdW-DF2_prefactor_over_the_top_at_300_°C_per_s": "4.5e+12", "log10_rate_constant_per_s": {"rev-vdW-DF2": [-10.8, -6.7, -3.8], "r²SCAN+rVV10": [-11.9, -7.6, -4.6], "optB88-vdW": [-10.5, -6.5, -3.6], "RPBE": [-11.3, -7.0, -4.0], "range": [1.4, 1.1, 1.0], "range_without_RPBE": [1.4, 1.1, 1.0]}}, "from_the_gas": {"about": "Of an ideal gas that is trapped at every collision, and then either leaves or takes this step, on 15 sites a nm². It assumes a free way to where the path begins, which may be a ready hole in the layer, so the real chance may be orders of magnitude lower.", "collisions_per_site_and_s_at_10_Pa": [12000.0, 11000.0, 10000.0], "log10_chance_per_collision_if_the_way_in_is_free": {"rev-vdW-DF2": [0.0, 0.0, 0.0], "r²SCAN+rVV10": [0.0, 0.0, 0.0], "optB88-vdW": [0.0, 0.0, 0.0], "RPBE": [-4.8, -4.6, -4.3], "range": [4.8, 4.6, 4.3], "range_without_RPBE": [0.0, 0.0, 0.0]}}}, "in_rev-vdW-DF2": {"apart": {"N2O*": "N to 3 Ru; N to 1 Ru; O to 1 Ru", "N*": "N to 3 Ru", "NO*": "N to 3 Ru"}, "along_the_path": {"before": {"eV_against_the_top_on_the_structures_mesh": -0.08, "parting_N1–N2_Å": 1.37, "bonded": "N to 3 Ru; N to 1 Ru; O to 1 Ru"}, "top": {"eV_against_the_top_on_the_structures_mesh": 0.0, "parting_N1–N2_Å": 1.62, "bonded": "N to 3 Ru; N to 1 Ru; O to 1 Ru"}, "after": {"eV_against_the_top_on_the_structures_mesh": -1.77, "parting_N1–N2_Å": 2.89, "bonded": "N to 3 Ru (×2); O to 1 Ru"}}, "at_the_top": {"bonds_to_the_slab_Å": {"N1–Ru(s)": [1.95, 2.01, 2.05], "N2–Ru(s)": [2.09], "O3–Ru(s)": [2.12]}, "own_bonds_Å": {"N1–N2": 1.62, "N2–O3": 1.29}, "bader_charge_e": -1.16, "bader_charges_e": {"N1": -0.69, "N2": 0.07, "O3": -0.55}, "work_function_eV": {"the_layer_alone": 5.68, "with_it": 5.81}, "wavenumbers_cm-1": "340i 183 224 334 388 452 489 631 1025", "to_the_nearest_spectators_Å": ["O3–P(l) 3.39", "N1–F(l) 3.50", "N1–F(l) 3.79"], "structure_Å": "N1 0.00 0.00 1.10; N2 -0.45 1.33 1.90; O3 -1.74 1.41 1.92; Ru(s) -1.31 -0.81 -0.09; Ru(s) 1.50 -0.76 -0.01; Ru(s) 0.13 1.67 -0.08; Ru(s) -2.56 1.59 -0.03; P(l) -3.90 4.02 2.20; F(l) -1.87 -2.19 3.09; F(l) 3.28 0.40 2.96"}}, "doubts": ["Some of these results are doubtful; see the notes after them."], "notes_on_the_results": {"doubts": ["In rev-vdW-DF2 2 of 5 starts of N2O* on the clean face didn't stay as they were. The lowest of those became N2* + O*, 2.79 eV below the given state, which may be short-lived."]}, "run_times": ["a search for a fragment's layers with the learned potential PET-MAD (96 atoms): 1,696 s on 16 vCPUs (AMD EPYC).", "anneals by molecular dynamics, and relaxations with a learned potential, and not DFT (76 atoms): 89 s on one shared H100.", "relaxations with a learned potential, and not DFT (76 atoms): 2 s on one shared H100.", "rev-vdW-DF2 relaxation of a slab in our DFT code, 4 runs (76 atoms): 71 to 138 s each on 16 vCPUs (AMD EPYC).", "rev-vdW-DF2 single point on a slab in our DFT code, with a search for lower electronic states, 3 runs (76 to 79 atoms): 54 to 256 s each on 16 vCPUs (AMD EPYC, Intel Xeon).", "a search for a fragment's poses with the learned potential PET-MAD (67 atoms): 562 s on 16 vCPUs (AMD EPYC).", "a search for a step's saddles with the learned potential PET-MAD, 2 runs (67 to 79 atoms): 341 to 691 s each on 16 vCPUs (AMD EPYC, Intel Xeon).", "a search for a fragment's poses among spectators with the learned potential PET-MAD (79 atoms): 731 s on 16 vCPUs (AMD EPYC).", "rev-vdW-DF2 search for a saddle and its ends in our DFT code, with the learned potential PET-MAD choosing the steps (79 atoms): 884 s on 16 vCPUs (AMD EPYC).", "r²SCAN+rVV10 single point on a slab in our DFT code, with a search for lower electronic states, 2 runs (76 to 79 atoms): 126 to 197 s each on 16 vCPUs (AMD EPYC).", "optB88-vdW single point on a slab in our DFT code, with a search for lower electronic states, 2 runs (76 to 79 atoms): 47 to 74 s each on 16 vCPUs (AMD EPYC, Intel Xeon).", "RPBE single point on a slab in our DFT code, with a search for lower electronic states, 2 runs (76 to 79 atoms): 32 s each on 16 vCPUs (AMD EPYC).", "rev-vdW-DF2 force constants of an adsorbate by finite differences in our DFT code (79 atoms): 340 s on 16 vCPUs (Intel Xeon)."]}